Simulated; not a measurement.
{"formula": "MgIr4B4", "space_group": "P4_2/n", "property": "Mössbauer parameters", "of": {"nucleus": "193Ir"}, "method": {"name": "r²SCAN", "program": "dft", "known_error": "These runs use's own PAW data, which differ from the ground state's."}, "notes": ["Spin–orbit coupling is left out, which can move the gradients at and beside Ir. In our tests it moved some heavy elements' by next to nothing, and Bi's in Bi₂Se₃ by over half."], "values": {"sites": {"Ir": {"isomer_shift_mm_per_s": 0.01, "quadrupole_splitting_mm_per_s": 2.78, "Vzz_1e21_V_per_m2": 17.7, "asymmetry": 0.33, "Vzz_axis": "at right angles to c"}}}, "structure": {"origin_choice": 2, "cell": {"a": 7.448, "c": 4.089}, "sites": [["Mg", "2a", 0.25, 0.25, 0.25], ["Ir", "8g", 0.0963, 0.6354, 0.6396], ["B", "8g", 0.0413, 0.9118, 0.6369]], "relaxed_in": "r²SCAN", "starting_structure": "a calculated one from the Alexandria database"}, "ground_state": {"method": "r²SCAN", "program": "dft", "energy_above_hull_meV_per_atom": 23, "magnetic_order": "none"}, "notes_on_the_results": {"notes": ["The parameters are for atoms at rest. Velocities are for the γ ray of 73 keV. The splitting has the sign of eQVzz, for the ground level's tabulated quadrupole moment Q of +751 mb (Stone, IAEA, INDC(NDS)-0833, 2021).", "By Löwdin's projections in the DFT code, Ir's d orbitals hold 7.89 electrons, and dxy + dx²−y² − (dxz + dyz)/2 − dz² is −0.24, with z along the axis of Vzz. These counts move charge from anions to cations, so they compare only between sites with like neighbours, and to about 0.03 electron. A positive imbalance makes Vzz more positive, but uneven p orbitals, which aren't counted, often outweigh it.", "The isomer shift is against Ir metal, from the density at the nucleus by a straight line that is fitted to the measured shifts of 7 sites. So few sites make the known error itself unsure, and five of them are complex ions, which we calculated in salts of our own choice."]}, "run_times": {"this_property": ["r²SCAN single point with electric field gradients (18 atoms, 792 k-points): 54 s on 4 vCPUs (Intel Xeon).", "r²SCAN single point with electric field gradients on a coarser k-mesh as a check (18 atoms, 400 k-points): 21 s on 4 vCPUs (Intel Xeon).", "r²SCAN single point (18 atoms, 400 k-points): 20 s on 16 vCPUs (Intel Xeon).", "Together these used 10 vCPU-minutes."]}}